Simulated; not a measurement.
{"formula": "KMg3AlSi3O10(OH)2", "space_group": "P1", "property": "spin–orbit splittings at the band edges", "method": {"name": "r²SCAN with spin–orbit coupling", "program": "dft", "known_error": "In our tests on 11 semiconductors with no atom heavier than tellurium, r²SCAN's split-off energies were typically 5% under the measured ones (in Carrier and Wei, arXiv:cond-mat/0403409), while its gaps are usually too narrow, and its spin splittings have had only one test against measurement (Sakano et al., arXiv:1205.3005)."}, "notes": ["The bands, and so the gap, were made self-consistent with spin–orbit coupling, with no atom moved.", "Coordinates of k are in the reciprocal axes of the conventional cell.", "The remaining notes are on the crystal's structure and ground state.", "The gap in r²SCAN is typically 20 to 30% too narrow, by our tests."], "structure": {"cell": {"a": 5.301, "b": 5.3, "c": 10.429, "alpha": 79.86, "beta": 84.04, "gamma": 59.99}, "sites": [["K", "1a", -0.0167, 0.0129, 0.0025], ["Mg", "1a", 0.3383, 0.8326, 0.5277], ["Mg", "1a", 0.6657, 0.1658, 0.5267], ["Mg", "1a", 0.9985, 0.5086, 0.527], ["Al", "1a", 0.6566, 0.7493, 0.7905], ["H", "1a", -0.0083, 0.1138, 0.7125], ["H", "1a", 0.0235, 0.8942, 0.3247], ["Si", "1a", 0.3425, 0.2596, 0.256], ["Si", "1a", 0.3236, 0.4142, 0.7942], ["Si", "1a", 0.6761, 0.5909, 0.2562], ["O", "1a", -0.0035, 0.1405, 0.6192], ["O", "1a", 0.0106, 0.87, 0.4178], ["O", "1a", 0.0015, 0.4773, 0.8488], ["O", "1a", 0.3355, 0.2123, 0.4113], ["O", "1a", 0.3309, 0.4662, 0.6336], ["O", "1a", 0.4021, 0.635, 0.8492], ["O", "1a", 0.507, 0.9442, 0.1979], ["O", "1a", 0.5178, 0.439, 0.1958], ["O", "1a", 0.5597, 0.0768, 0.8495], ["O", "1a", 0.6695, 0.5376, 0.4114], ["O", "1a", 0.6627, 0.8051, 0.6215], ["O", "1a", 1.0116, 0.4508, 0.1968]], "relaxed_in": "r²SCAN", "starting_structure": "a calculated one from the Materials Project"}, "values": {"r²SCAN_gap_without_the_coupling_eV": 5.04, "r²SCAN_gap_with_the_coupling_eV": 5.03, "valence_top_at": "zone-boundary point k = (0, 0, 0.5)", "conduction_bottom_at": "Γ", "valence_spin_splitting_meV": 0, "valence_spin_splitting_coefficient_α_eV_Å": "under 0.05", "conduction_spin_splitting_meV": 0, "conduction_spin_splitting_coefficient_α_eV_Å": "under 0.05"}, "ground_state": {"method": "r²SCAN", "program": "dft", "energy_above_hull_meV_per_atom": 0, "magnetic_order": "none"}, "notes_on_the_results": {"notes": ["Without the coupling, neither edge is a threefold level that lies clear of the other bands, so no split-off energy is given.", "Spins at the valence edge: the band's two branches lie within 1 meV of each other. Near the zone-boundary point k = (0, 0, 0.5) they have no splitting that is linear in k, or one with a coefficient under 0.05 eV Å. The fit gives about 0.020, which is too small to be resolved here.", "Spins at the conduction edge: the band's two branches lie within 1 meV of each other. Near Γ they have no splitting that is linear in k, or one with a coefficient under 0.05 eV Å."]}, "run_times": {"this_property": ["r²SCAN+SOC single point with band energies (22 atoms, 40 k-points, with a search for the band edges over many further k-points): 59 s on 16 vCPUs (AMD EPYC)."]}}